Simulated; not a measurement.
{"fragment": "Si2H6", "formula": "Si2H6", "covered_by": "CO*, 6 in the cell, or 5.7 a nm²", "face": "δ-Ni₂Si(100)", "about": "Part of a network of reactions for the thermal atomic layer deposition of Ni2Si on itself. The slab was cut from the crystal at rev-vdW-DF2's lattice (a = 5.016, b = 3.715, c = 7.040 Å), and is 6.9 Å thick, with its lowest 44% of atoms held and Ni outermost. In rev-vdW-DF2 it had the lowest surface energy, by only 1 to 3%, of 57 endings of 9 low-index faces that aren't polar, each in its smallest cell, at chemical potentials midway between those of the film's equilibria with its two neighbouring solids. In rev-vdW-DF2's tests of this slab with Cl, CO and an adatom, a finer k-mesh than the energies' moved an energy of adsorption by up to 0.007 eV (0.5%), a wider cell (where the site was the same) by 0.009 eV (0.7%), and more held layers by 0.07 eV (5.0%), where the percentages are of those energies' mean size. The film is taken to be this form of the crystal, though it may grow in another, or be amorphous.", "method": "Plane-wave PAW DFT in our DFT code. rev-vdW-DF2 made the structures and vibrations, from starts that learned potentials proposed, and r²SCAN+rVV10, optB88-vdW and RPBE are single points on those structures. optB88-vdW is close kin to rev-vdW-DF2, so their agreement shows little. RPBE has no dispersion, so it binds large fragments too weakly, to the slab and to each other. A star marks what is adsorbed. Energies are electronic, with no zero-point energy unless they say so. PET-MAD ran with D3 dispersion. The slab is Ni48Si24, with its lowest 32 atoms held, in a cell of 1.05 nm² by 25 Å, with a dipole correction. Its k-mesh is 2×2 shifted for structures and 3×3 for energies, which are extrapolated from a Gaussian smearing of 0.2 eV. Each energy had a search for lower electronic states. rev-vdW-DF2's also tested for a magnet, and the other methods have spin only where it found one. In a bond or a structure the slab's atoms are marked (s) and the layer's (l), and z is from the slab's highest atom under the layer alone. Atoms count as bonded within 1.22 times the sum of their covalent radii plus 0.1 Å, and hollows of different stacking aren't told apart. Wavenumbers are with the slab held still, so by the reduced mass the stretch of a bond to one of its atoms is too low, by up to about half where that atom is much the lighter. The layer is held still too, so the stretch of a heavy atom's bond to one of its light atoms can be several times too low. The layer's copies are spectators, and whatever the equation names is added to them. Every structure has that same count, which stay whole on the slab but are arranged anew, and its energy is taken against the layer alone, as its own search arranged it, which needn't be the lowest way. What is added can squeeze the spectators into the rest of a small cell, which can cost more than on a wide face at this coverage. Only a metal atom that is added, bare or in a complex, may bond to spectators, and not if one of its ligands is their like. Any other bond to one counts as another species, and so as another step. Whether such a layer would form, or last at a process's temperature, isn't tested here.", "the_layer_alone_in_rev-vdW-DF2": {"copies_by_their_bonds": {"C to 1 Ni": 6}}, "known_errors": ["Against 9 binding energies of H, O and small molecules on Ru, Rh and Ir, derived from measurements, the mean absolute error was 0.33 eV (29% of the mean size) in rev-vdW-DF2, 0.49 (43%) in r²SCAN+rVV10, 0.33 (29%) in optB88-vdW and 0.29 (25%) in RPBE. In rev-vdW-DF2, all of them were too strong. RPBE's error is mostly that of NH₃ and two alkanes, which it binds too weakly or not at all. In rev-vdW-DF2, 7 differences between them of over 0.2 eV (0.61 on average) were 25% off, and 100% had the right sign. So rev-vdW-DF2 missed our pass mark (0.2 eV and 25%, with differences under 50% off and 85% right in sign). Trends between faces are barely tested. No measured case had a halogen, a precursor or a large ligand, or was on Mo or a compound.", "That check is of clean faces. Among spectators only two values were checked, water's binding among O on Ru and CO's barrier to burning among O on Rh (with 0.44 of a layer, against the measured 0.5), and the mean absolute error was 0.18 eV (20% of the mean size) in rev-vdW-DF2, 0.33 (37%) in r²SCAN+rVV10, 0.18 (21%) in optB88-vdW and 0.27 (30%) in RPBE. These are too few for a pass.", "A lower arrangement may exist. A fragment that is no step's reactant has seldom had such a start.", "Of 161 random states and tops on covered faces, a search twice as long from another seed found one lower by over 0.1 eV for 29 (18%), by 1.12 eV at most, and only a higher one for 25. It found one for 1 of the 2 that had none.", "In 14 random cases with no spin in the narrower cells, VASP's r²SCAN+rVV10 gave the saddles' heights over their two ends within 0.008 eV of this program's on average (1.0% of their mean size), and 0.04 eV at worst."], "search": "The learned potential PET-MAD relaxed 56 starts, and then 48 changes to the lowest. The starts brought the free molecule down onto the layer or into a hole in it, or took its poses from the clean face, so a lower form may lie behind a barrier. Some were set aside, as it broke up (7 starts). Another learned potential relaxed the lowest again. DFT relaxed 6 of the proposed structures.", "reaction": "Si2H6(g) → Si2H6*", "its_energy_eV": {"clean": {"rev-vdW-DF2": -3.0, "r²SCAN+rVV10": -3.45, "optB88-vdW": -2.71, "RPBE": -2.06}}, "rise_from_the_clean_face_eV": {"rev-vdW-DF2": 1.49, "r²SCAN+rVV10": 1.69, "optB88-vdW": 1.27, "RPBE": 1.97, "range": "0.70 eV, 44% of their mean size (0.42 eV without RPBE)", "signs": "agree"}, "entrance": "PET-MAD pressed the molecule through the layer onto the slab and lifted it off in several ways, and DFT relaxed only the highest point of the lowest one or two, with the height of its centre held and springs that keep its bonds from stretching far, which can raise it. A point whose layer then moved by over 0.8 Å is passed over, so the easiest way in may be lower. It lay 4.9 Å from the slab, and at -0.16 eV against the free molecule in rev-vdW-DF2. So no clear barrier over the gas was seen, but the potential may hide one further in. The layer moved by up to 0.3 Å in that relaxation, so a point further in may lie higher.", "in_rev-vdW-DF2": {"bonded": "Si to 2 Ni and 1 Si; H to 1 Ni; Si to 1 Ni", "bonded_on_the_clean_face": "Si to 2 Ni (×2); H to 1 Ni (×4)", "bonds_to_the_slab_Å": {"Si1–Ni(s)": [2.36, 2.36], "Si1–Si(s)": [2.69], "H3–Ni(s)": [1.53], "Si5–Ni(s)": [2.32]}, "own_bonds_Å": {"Si1–H2": 1.49, "Si1–H3": 1.78, "Si1–H4": 1.5, "Si1–Si5": 2.92, "Si5–H6": 1.5, "Si5–H7": 1.49, "Si5–H8": 1.5}, "bader_charge_e": 0.35, "bader_charges_e": {"Si1": 1.83, "H2": -0.62, "H3": -0.36, "H4": -0.63, "Si5": 2.07, "H6": -0.64, "H7": -0.64, "H8": -0.65}, "work_function_eV": {"the_layer_alone": 5.7, "with_it": 5.64}, "wavenumbers_cm-1": "106 141 156 212 251 262 278 424 512 534 548 667 765 873 882 915 925 931 1717 2100 2114 2121 2139 2143", "to_the_nearest_spectators_Å": ["H4–C(l) 2.93", "Si5–C(l) 3.31", "H3–C(l) 3.51"], "structure_Å": "Si1 0.00 0.00 1.12; H2 -0.64 -0.65 2.31; H3 -1.36 1.15 1.01; H4 0.97 1.05 1.57; Si5 2.18 -1.84 1.75; H6 1.72 -0.92 2.84; H7 1.96 -3.22 2.29; H8 3.65 -1.61 1.63; Si(s) -1.13 -1.37 -0.89; Ni(s) 1.11 -1.53 -0.28; Ni(s) -1.48 0.88 -0.50; C(l) 1.29 3.96 1.75; C(l) 4.38 -4.27 1.31; C(l) -3.87 3.58 1.34"}, "doubts": ["Some of these results are doubtful; see the notes after them."], "notes_on_the_results": {"doubts": ["On PET-MAD 7 of 56 starts of Si2H6* broke up, so it may split where it reaches the slab, as most of those starts put it in a ready hole in the layer. Its state is only the lowest that stayed whole.", "On PET-MAD 20 of 40 starts of Si2H6* on the clean face broke up, so it may split as it lands. Its state is only the lowest that stayed whole."]}, "run_times": ["a search for a fragment's layers with the learned potential PET-MAD (112 atoms): 4,357 s on 16 vCPUs (AMD EPYC).", "anneals by molecular dynamics, and relaxations with a learned potential, and not DFT (84 atoms): 110 s on one shared H100.", "relaxations with a learned potential, and not DFT, 2 runs (84 to 92 atoms): 2 s each on one shared H100.", "rev-vdW-DF2 relaxation of a slab in our DFT code, 11 runs (84 to 92 atoms): 59 to 436 s each on 16 vCPUs (AMD EPYC, Intel Xeon).", "rev-vdW-DF2 single point on a slab in our DFT code, with a search for lower electronic states, 8 runs (84 to 92 atoms): 28 to 431 s each on 16 vCPUs (AMD EPYC, Intel Xeon).", "a search for a fragment's poses with the learned potential PET-MAD (80 atoms): 359 s on 16 vCPUs (AMD EPYC).", "a search for a fragment's poses among spectators with the learned potential PET-MAD (92 atoms): 1,264 s on 16 vCPUs (Intel Xeon).", "r²SCAN+rVV10 single point on a slab in our DFT code, with a search for lower electronic states, 4 runs (84 to 92 atoms): 138 to 442 s each on 16 vCPUs (AMD EPYC, Intel Xeon).", "optB88-vdW single point on a slab in our DFT code, with a search for lower electronic states, 4 runs (84 to 92 atoms): 31 to 115 s each on 16 vCPUs (AMD EPYC, Intel Xeon).", "RPBE single point on a slab in our DFT code, with a search for lower electronic states, 4 runs (84 to 92 atoms): 32 to 97 s each on 16 vCPUs (AMD EPYC, Intel Xeon).", "rev-vdW-DF2 force constants of an adsorbate by finite differences in our DFT code, 2 runs (92 atoms): 364 to 656 s each on 16 vCPUs (AMD EPYC, Intel Xeon).", "rev-vdW-DF2 relaxation with a molecule's height held in our DFT code, with the learned potential PET-MAD choosing the steps, 2 runs (92 atoms): 134 to 160 s each on 16 vCPUs (AMD EPYC, Intel Xeon)."]}